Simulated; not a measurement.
{"material": "amorphous TiO₂ on monolayer WS₂", "family": "amorphous insulators on monolayer channels", "design": {"channel": "WS2", "host": "Ti", "guest": null, "share": 0.1, "nitrogen": 0}, "what": "one periodic stack of amorphous TiO₂ and monolayer WS₂, with two interfaces", "formula": "Ti38W12H8O80S24", "method": "A stack is periodic, with one perfect trigonal prismatic sheet of 12 formula units between the two faces of a film of the insulator. The film was melted and quenched alone by the learned potential PET-MAD, with every mass set to 25 u, and four hydrogens on each face, which extra anions balance (two H₂O in an oxide). Restraints kept it within 21 Å, the anions apart, and each hydrogen on an anion near its face. That potential, with D3's dispersion, laid the sheet on the film and set the stack's height. Then r²SCAN+rVV10 relaxed its atoms for up to about eight steps at Γ, and r²SCAN at one other k-point lined up the sheet and the film's middle by the potentials at their atoms. The insulator's edges are medians over 6 cells of the glass alone, which PET-MAD quenched and r²SCAN relaxed. They are from PBE0 with 1/ε∞ of exact exchange, in one snapshot of PET-MAD's zero-point and 300 K vibrations. The sheet is cut from the 2H crystal, as r²SCAN+rVV10 relaxes that. Its edges are the free sheet's in HSE06, each moved as spin–orbit coupling moves r²SCAN's. The code is our DFT code, but for the crystal, the spin–orbit shifts and the glass's ε∞, which are VASP's.", "check_against_measurements": {"summary": "This method failed its check, against 20 barriers for holes by photoemission on MoS₂ and WS₂ of one or more layers. A change of insulator was 1.31 eV off (root mean square), where 0.5 was allowed and predicting no change gives 1.28. The values were 1.0 eV off, and the worst, one each of TiO₂ and ZnO, 2.5 eV. Three changes of channel on silica were 0.95 eV off, against 0.57. Six conduction edges by internal photoemission were from 0.4 eV too low to 1.4 eV too high. These figures are from before hydrogen was tethered to the anions in the melt. The channel's gap, which the barrier for electrons subtracts, is unchecked, as are the density, the permittivity and the bonds.", "properties": {}}, "caveats": ["The barriers rest on the dipoles of the film's faces, which the potential and the assumed amount of hydrogen set, and the standard errors leave that out. The potential feels no long-range field, and nothing keeps a film unpolarised. So a stack's barriers are for the film's middle, between faces whose own can differ by 2 eV. An insulator that is grown on a sheet may meet it quite differently, and its screening of the sheet's gap isn't included.", "A stack has a gap if r²SCAN gives it over 0.3 eV at its one k-point. The others are averaged in, and the mean is unsound if they are the majority.", "By our own rule, a cell is partly crystallised if its cations' strongest Bragg peak is over half a perfect crystal's. Glassy ones have 0.15 to 0.4 of it, and some lie between.", "The hybrid's gaps of these glasses can miss those of real films by about 2 eV either way. Silica's is 9.9 eV against a measured 8.9 (Afanas'ev and Stesmans, 2000).", "The quick quench leaves defects in some films, such as molecules of water, or silicon with under four anions."], "this_stack": {"electron_barrier_ev": 0.242, "hole_barrier_ev": 2.328, "r2scan_gap_at_one_k_point_ev": 1.774}, "mean_of_all_stacks": {"electron_barrier_ev": -0.002, "hole_barrier_ev": 2.573, "percent_with_a_gap": 100.0}, "partly_crystallised": false, "strongest_bragg_peak_of_the_cations": 0.233, "closest_pair_across_without_hydrogen": {"atoms": "S–O", "angstrom": 2.86}, "hydrogens_on_no_anion": 0, "oxygens_with_two_or_more_hydrogens": 1, "quench_ps": 14.7, "structure_from_learned_potential": {"lattice_angstrom": [[10.97, 0.0, 0.0], [-5.485, 9.5, 0.0], [0.0, 0.0, 24.579]], "sites_fractional": [["W", 0.1667, 0.6621, 0.0687], ["S", 0.8343, 0.3293, 0.0055], ["S", 0.8342, 0.3301, 0.1326], ["W", 0.3346, 0.9968, 0.0688], ["S", 0.0005, 0.6628, 0.0052], ["S", 0.999, 0.662, 0.1316], ["W", 0.1671, 0.1638, 0.0692], ["S", 0.8337, 0.8298, 0.0052], ["S", 0.8332, 0.8294, 0.1319], ["W", 0.3339, 0.4964, 0.069], ["S", 0.001, 0.1634, 0.0054], ["S", 0.0005, 0.1631, 0.1326], ["W", 0.5014, 0.8303, 0.0692], ["S", 0.1672, 0.4959, 0.0054], ["S", 0.1673, 0.4963, 0.1324], ["W", 0.4998, 0.3289, 0.0688], ["S", 0.1674, 0.9968, 0.0056], ["S", 0.1672, 0.9965, 0.1319], ["W", 0.6666, 0.6635, 0.0687], ["S", 0.3334, 0.3296, 0.0054], ["S", 0.3344, 0.33, 0.1323], ["W", 0.8341, 0.9968, 0.0689], ["S", 0.4999, 0.6639, 0.006], ["S", 0.5006, 0.663, 0.1327], ["W", 0.6669, 0.163, 0.069], ["S", 0.3338, 0.8294, 0.0055], ["S", 0.3344, 0.8295, 0.1316], ["W", 0.8339, 0.4955, 0.0687], ["S", 0.5003, 0.1629, 0.0053], ["S", 0.5, 0.1634, 0.1326], ["W", 1.0, 0.8292, 0.0687], ["S", 0.6675, 0.4962, 0.0059], ["S", 0.6671, 0.4966, 0.132], ["W", 0.0006, 0.3294, 0.0692], ["S", 0.6676, 0.9967, 0.0054], ["S", 0.6681, 0.9972, 0.1326], ["Ti", 0.0255, 0.054, 0.691], ["Ti", 0.2403, 0.1094, 0.7965], ["O", 0.2518, 0.5937, 0.4508], ["O", 0.1866, 0.3215, 0.2375], ["Ti", 0.7141, 0.4449, 0.4458], ["O", 0.5285, 0.3383, 0.5757], ["O", 0.5908, 0.1253, 0.5619], ["Ti", 0.0393, 0.4525, 0.461], ["Ti", 0.374, 0.807, 0.62], ["O", 0.9228, 0.1532, 0.7144], ["O", 0.1645, 0.7234, 0.6258], ["O", 0.4821, 0.594, 0.5023], ["O", 0.3944, 0.6764, 0.6766], ["O", 0.211, 0.6494, 0.7593], ["O", 0.5218, 0.369, 0.4682], ["O", 0.4074, 0.8895, 0.769], ["O", 0.6655, 0.0295, 0.3653], ["Ti", 0.0494, 0.4756, 0.3142], ["Ti", 0.4739, 0.0299, 0.5014], ["O", 0.7848, 0.0376, 0.2636], ["Ti", 0.8586, 0.9444, 0.4977], ["O", 0.958, 0.4661, 0.6495], ["O", 0.045, 0.1654, 0.6263], ["O", 0.7842, 0.1618, 0.6386], ["O", 0.2864, 0.292, 0.5076], ["Ti", 0.7463, 0.7788, 0.7565], ["O", 0.2686, 0.1066, 0.6088], ["O", 0.1475, 0.0935, 0.4292], ["O", 0.1831, 0.9218, 0.7977], ["O", 0.7681, 0.8174, 0.333], ["O", 0.5948, 0.4465, 0.7927], ["Ti", 0.677, 0.0092, 0.4358], ["O", 0.0612, 0.621, 0.354], ["Ti", 0.4507, 0.4299, 0.5421], ["Ti", 0.4015, 0.6956, 0.5067], ["O", 0.8741, 0.3122, 0.3136], ["Ti", 0.1337, 0.9472, 0.2589], ["O", 0.2776, 0.9231, 0.6892], ["O", 0.7054, 0.7027, 0.8289], ["O", 0.7322, 0.6737, 0.6967], ["O", 0.4775, 0.8766, 0.4685], ["Ti", 0.352, 0.2403, 0.4372], ["O", 0.0901, 0.8505, 0.5476], ["O", 0.0598, 0.3107, 0.488], ["Ti", 0.417, 0.1039, 0.3179], ["O", 0.1633, 0.838, 0.4366], ["O", 0.3265, 0.9181, 0.337], ["O", 0.5298, 0.9591, 0.6607], ["O", 0.0364, 0.0631, 0.5247], ["O", 0.8805, 0.0831, 0.4371], ["Ti", 0.1492, 0.808, 0.3648], ["O", 0.8472, 0.6416, 0.6101], ["Ti", 0.3984, 0.7187, 0.7519], ["O", 0.3535, 0.9458, 0.5788], ["Ti", 0.7277, 0.0315, 0.7041], ["Ti", 0.8962, 0.7077, 0.5378], ["O", 0.4355, 0.4132, 0.7004], ["Ti", 0.5438, 0.3471, 0.7286], ["O", 0.4301, 0.6052, 0.7961], ["O", 0.6197, 0.1367, 0.457], ["Ti", 0.6729, 0.7093, 0.3906], ["O", 0.7259, 0.4246, 0.7065], ["O", 0.9323, 0.8287, 0.4695], ["O", 0.9098, 0.9279, 0.7483], ["O", 0.578, 0.1521, 0.2819], ["O", 0.2953, 0.1128, 0.2684], ["Ti", 0.0575, 0.2036, 0.4068], ["O", 0.281, 0.6275, 0.5675], ["O", 0.1614, 0.8072, 0.2314], ["Ti", 0.0877, 0.5538, 0.5864], ["O", 0.5105, 0.1975, 0.6722], ["O", 0.341, 0.0809, 0.4856], ["O", 0.7244, 0.5733, 0.3977], ["Ti", 0.4581, 0.1641, 0.6028], ["Ti", 0.6734, 0.0176, 0.592], ["O", 0.023, 0.5667, 0.5219], ["Ti", 0.1786, 0.7969, 0.7475], ["O", 0.5416, 0.5885, 0.6085], ["O", 0.1734, 0.4103, 0.6816], ["Ti", 0.7144, 0.7261, 0.6254], ["O", 0.1795, 0.1376, 0.7319], ["O", 0.7349, 0.9044, 0.6409], ["O", 0.0699, 0.3842, 0.391], ["O", 0.8612, 0.4082, 0.4399], ["O", 0.7929, 0.7976, 0.5532], ["Ti", 0.1249, 0.2507, 0.554], ["O", 0.0065, 0.1273, 0.34], ["O", 0.6583, 0.1179, 0.744], ["Ti", 0.4965, 0.5045, 0.8312], ["Ti", 0.4727, 0.0465, 0.7252], ["O", 0.0406, 0.5281, 0.2458], ["O", 0.994, 0.6893, 0.7272], ["Ti", 0.2959, 0.5167, 0.3861], ["O", 0.9873, 0.964, 0.2371], ["O", 0.1207, 0.0888, 0.8541], ["O", 0.4338, 0.169, 0.7689], ["O", 0.6311, 0.8525, 0.7453], ["O", 0.7566, 0.0231, 0.5278], ["O", 0.299, 0.3855, 0.5929], ["O", 0.5111, 0.8324, 0.5691], ["O", 0.0481, 0.3629, 0.5827], ["O", 0.769, 0.5475, 0.5054], ["O", 0.693, 0.8352, 0.4452], ["O", 0.2766, 0.342, 0.4], ["Ti", 0.875, 0.5676, 0.6771], ["O", 0.4346, 0.2072, 0.3775], ["Ti", 0.8913, 0.9761, 0.2966], ["O", 0.2418, 0.5253, 0.3178], ["Ti", 0.7311, 0.1417, 0.304], ["O", 0.5103, 0.529, 0.9044], ["Ti", 0.3549, 0.4876, 0.658], ["Ti", 0.1301, 0.9532, 0.4797], ["O", 0.0212, 0.909, 0.652], ["O", 0.4865, 0.6247, 0.3789], ["O", 0.0592, 0.8848, 0.3266], ["O", 0.335, 0.312, 0.8319], ["Ti", 0.9906, 0.2973, 0.6563], ["Ti", 0.174, 0.9175, 0.6192], ["H", 0.233, 0.4025, 0.2613], ["H", 0.0813, 0.6276, 0.2365], ["H", 0.2475, 0.8254, 0.2135], ["H", 0.218, 0.2585, 0.2501], ["H", 0.2651, 0.2962, 0.8593], ["H", 0.0494, 0.9927, 0.8607], ["H", 0.5743, 0.5119, 0.9258], ["H", 0.7079, 0.7639, 0.8575]]}, "structure_after_r2scan": {"lattice_angstrom": [[10.97, 0.0, 0.0], [-5.485, 9.5, 0.0], [0.0, 0.0, 24.579]], "sites_fractional": [["W", 0.1461, 0.6462, 0.069], ["S", 0.8137, 0.3133, 0.0057], ["S", 0.8136, 0.3131, 0.1336], ["W", 0.3137, 0.9806, 0.069], ["S", 0.9795, 0.6465, 0.0053], ["S", 0.9795, 0.6466, 0.1329], ["W", 0.1462, 0.1471, 0.0693], ["S", 0.8128, 0.8132, 0.0053], ["S", 0.8127, 0.8132, 0.1331], ["W", 0.3134, 0.4802, 0.0692], ["S", 0.9799, 0.1468, 0.0054], ["S", 0.9796, 0.1466, 0.1334], ["W", 0.481, 0.8138, 0.0691], ["S", 0.1466, 0.4796, 0.0053], ["S", 0.1473, 0.4805, 0.133], ["W", 0.4791, 0.3125, 0.0696], ["S", 0.1463, 0.9802, 0.0054], ["S", 0.1471, 0.9809, 0.1325], ["W", 0.6463, 0.6471, 0.0695], ["S", 0.3129, 0.313, 0.0055], ["S", 0.3129, 0.3135, 0.1334], ["W", 0.8135, 0.9803, 0.0694], ["S", 0.4799, 0.6477, 0.0058], ["S", 0.4798, 0.6469, 0.1334], ["W", 0.6468, 0.1469, 0.0694], ["S", 0.3136, 0.8134, 0.0053], ["S", 0.3148, 0.8132, 0.1317], ["W", 0.814, 0.4797, 0.0696], ["S", 0.4802, 0.147, 0.0054], ["S", 0.4797, 0.1461, 0.1334], ["W", 0.9794, 0.8131, 0.0692], ["S", 0.6471, 0.4795, 0.0066], ["S", 0.6464, 0.4798, 0.1333], ["W", 0.9802, 0.3132, 0.0695], ["S", 0.6473, 0.9807, 0.0054], ["S", 0.6469, 0.9803, 0.1332], ["Ti", 0.0277, 0.06, 0.6899], ["Ti", 0.2432, 0.1149, 0.7952], ["O", 0.2687, 0.5986, 0.4488], ["O", 0.1388, 0.3423, 0.2569], ["Ti", 0.7273, 0.4489, 0.4474], ["O", 0.5364, 0.347, 0.5762], ["O", 0.5965, 0.1326, 0.5626], ["Ti", 0.0498, 0.4546, 0.455], ["Ti", 0.3782, 0.8123, 0.619], ["O", 0.9289, 0.1641, 0.7132], ["O", 0.1704, 0.7275, 0.6229], ["O", 0.4956, 0.6027, 0.5025], ["O", 0.4003, 0.6865, 0.6757], ["O", 0.2137, 0.6551, 0.7582], ["O", 0.5335, 0.3767, 0.4681], ["O", 0.4092, 0.8962, 0.7682], ["O", 0.6757, 0.0437, 0.3644], ["Ti", 0.0722, 0.4719, 0.3101], ["Ti", 0.4797, 0.0281, 0.503], ["O", 0.7902, 0.0472, 0.262], ["Ti", 0.865, 0.9547, 0.4966], ["O", 0.9624, 0.4714, 0.645], ["O", 0.0499, 0.1715, 0.6253], ["O", 0.7898, 0.1719, 0.6383], ["O", 0.296, 0.2951, 0.5068], ["Ti", 0.7452, 0.7867, 0.7579], ["O", 0.2716, 0.1111, 0.6063], ["O", 0.1574, 0.0928, 0.4286], ["O", 0.1848, 0.9272, 0.7968], ["O", 0.7751, 0.8234, 0.3342], ["O", 0.5985, 0.4514, 0.7918], ["Ti", 0.6867, 0.0191, 0.4347], ["O", 0.0733, 0.606, 0.3584], ["Ti", 0.4574, 0.4354, 0.5415], ["Ti", 0.4112, 0.7012, 0.5047], ["O", 0.8856, 0.3191, 0.3136], ["Ti", 0.1353, 0.9399, 0.2632], ["O", 0.2783, 0.9258, 0.6879], ["O", 0.7062, 0.7079, 0.8295], ["O", 0.7248, 0.6805, 0.6983], ["O", 0.4834, 0.8795, 0.4656], ["Ti", 0.3648, 0.2427, 0.4374], ["O", 0.091, 0.8501, 0.5472], ["O", 0.0735, 0.3157, 0.4846], ["Ti", 0.4223, 0.0985, 0.3197], ["O", 0.1687, 0.8351, 0.4374], ["O", 0.337, 0.9113, 0.3371], ["O", 0.5344, 0.9672, 0.6604], ["O", 0.0434, 0.0687, 0.5241], ["O", 0.8902, 0.0888, 0.4353], ["Ti", 0.1613, 0.7939, 0.3659], ["O", 0.8459, 0.6512, 0.6112], ["Ti", 0.4016, 0.7256, 0.7512], ["O", 0.3571, 0.9519, 0.5792], ["Ti", 0.7328, 0.0397, 0.7044], ["Ti", 0.8964, 0.7195, 0.5376], ["O", 0.4367, 0.4191, 0.6996], ["Ti", 0.5461, 0.3539, 0.7275], ["O", 0.4356, 0.6117, 0.7937], ["O", 0.6262, 0.1402, 0.459], ["Ti", 0.6925, 0.7172, 0.3934], ["O", 0.7284, 0.4312, 0.7037], ["O", 0.9348, 0.8332, 0.4693], ["O", 0.9081, 0.9359, 0.7472], ["O", 0.5809, 0.1572, 0.2804], ["O", 0.2926, 0.1065, 0.2749], ["Ti", 0.0723, 0.2052, 0.4054], ["O", 0.2948, 0.6323, 0.5681], ["O", 0.1773, 0.814, 0.2303], ["Ti", 0.0997, 0.5575, 0.5825], ["O", 0.5097, 0.2022, 0.6717], ["O", 0.3479, 0.0807, 0.4868], ["O", 0.7473, 0.5829, 0.401], ["Ti", 0.4624, 0.1704, 0.6019], ["Ti", 0.6813, 0.0268, 0.5918], ["O", 0.0469, 0.5678, 0.516], ["Ti", 0.1806, 0.8021, 0.7466], ["O", 0.5459, 0.5968, 0.6083], ["O", 0.1783, 0.4212, 0.6789], ["Ti", 0.7171, 0.7333, 0.6266], ["O", 0.1833, 0.142, 0.7298], ["O", 0.7405, 0.9148, 0.6405], ["O", 0.0882, 0.3828, 0.3872], ["O", 0.868, 0.4036, 0.4384], ["O", 0.793, 0.8061, 0.5526], ["Ti", 0.1331, 0.2557, 0.5522], ["O", 0.0201, 0.1272, 0.3381], ["O", 0.6623, 0.1275, 0.7431], ["Ti", 0.5001, 0.5091, 0.8302], ["Ti", 0.4763, 0.0525, 0.7246], ["O", 0.053, 0.5431, 0.2477], ["O", 0.9976, 0.6946, 0.7239], ["Ti", 0.3157, 0.5217, 0.3862], ["O", 0.99, 0.9604, 0.2408], ["O", 0.1244, 0.0969, 0.8527], ["O", 0.4366, 0.1751, 0.7681], ["O", 0.6326, 0.8628, 0.7451], ["O", 0.764, 0.0341, 0.5269], ["O", 0.3052, 0.3909, 0.5918], ["O", 0.5164, 0.847, 0.5663], ["O", 0.0533, 0.3656, 0.5799], ["O", 0.7876, 0.5489, 0.508], ["O", 0.7005, 0.8438, 0.4457], ["O", 0.2893, 0.3389, 0.3977], ["Ti", 0.8803, 0.5702, 0.674], ["O", 0.4462, 0.2011, 0.3802], ["Ti", 0.8908, 0.9809, 0.2959], ["O", 0.2746, 0.559, 0.3214], ["Ti", 0.7379, 0.1529, 0.3021], ["O", 0.5117, 0.5259, 0.9034], ["Ti", 0.3598, 0.4964, 0.6564], ["Ti", 0.1372, 0.953, 0.478], ["O", 0.0241, 0.9159, 0.6507], ["O", 0.5079, 0.6208, 0.3821], ["O", 0.0635, 0.8621, 0.3291], ["O", 0.337, 0.3183, 0.829], ["Ti", 0.9944, 0.3033, 0.654], ["Ti", 0.1771, 0.922, 0.6186], ["H", 0.2388, 0.4077, 0.2509], ["H", 0.0871, 0.6401, 0.236], ["H", 0.2704, 0.8246, 0.2321], ["H", 0.1383, 0.2582, 0.27], ["H", 0.2702, 0.3018, 0.8579], ["H", 0.0547, 0.0012, 0.861], ["H", 0.5709, 0.5026, 0.9252], ["H", 0.7194, 0.7614, 0.8623]]}, "definitions": "The barrier for holes is the channel's valence edge less the insulator's, and that for electrons is the insulator's conduction edge less the channel's. By our own rule, the glass's valence edge passes over one filled level for every 20 anions, which in oxides usually puts it 0.2 to 0.7 eV under the highest, and with nitrogen can put it further. Its conduction edge passes over up to as many empty levels that are spread over fewer than ten atoms.", "run_times": ["r²SCAN and HSE06 on the channel in our DFT code, 2 runs (3 to 12 atoms): 22 to 28 s each on 16 vCPUs (AMD EPYC, Intel Xeon).", "melt, quench and vibrations of the glass with PET-MAD, 6 runs (105 atoms): 1,273 to 3,228 s each on 4 vCPUs (AMD EPYC, Intel Xeon).", "r²SCAN relaxation of the glass in our DFT code, 6 runs (105 atoms): 143 to 1,404 s each on 16 vCPUs (AMD EPYC, Intel Xeon).", "levels of the glass in our DFT code, once with HSE06 and twice with dielectric-dependent PBE0, 6 runs (105 atoms): 282 to 732 s each on 16 vCPUs (AMD EPYC).", "melt and quench of the film with PET-MAD, 16 runs (126 atoms): 887 to 2,590 s each on 4 vCPUs (AMD EPYC, Intel Xeon).", "relaxation of the sheet on the film with PET-MAD and D3, 16 runs (162 atoms): 383 to 640 s each on 4 vCPUs (AMD EPYC).", "r²SCAN+rVV10 relaxation of the stack in our DFT code, 16 runs (162 atoms): 61 to 363 s each on 16 vCPUs (AMD EPYC, Intel Xeon)."]}